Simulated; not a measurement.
{"formula": "Zn4OF6", "space_group": "P6_3mc", "property": "band gap under pressure", "method": {"name": "r²SCAN, from cells of slightly less and more volume with the shape and atoms relaxed, at 0 K", "program": "dft", "known_error": "In our tests of r²SCAN on nine mostly stiff crystals without moments, the gap's dE/d ln V was on average 1.0 eV from the measured one and its dE/dP 7 meV per GPa, though a soft crystal's error per GPa can be many times that."}, "notes": ["The remaining notes are on the crystal's structure and ground state.", "The gap of a halide in r²SCAN is typically 25 to 35% too narrow, by our tests."], "values": {"gap_slope_with_pressure_meV_per_GPa": 23.8, "gap_slope_with_log_volume_eV": -3.14, "least_direct_gap_slope_with_log_volume_eV": -3.14, "hydrostatic_bulk_modulus_GPa": 132}, "structure": {"cell": {"a": 7.05, "c": 5.285}, "sites": [["Zn", "2b", "1/3", "2/3", 0], ["Zn", "6c", 0.1838, 0.8162, 0.479], ["O", "2b", "1/3", "2/3", 0.3518], ["F", "6c", 0.1269, 0.8731, 0.0888], ["F", "6c", 0.4586, 0.5414, 0.7628]], "relaxed_in": "r²SCAN", "starting_structure": "a guess, made by putting other elements into another crystal's structure, and relaxing or resizing it with learned potentials"}, "ground_state": {"method": "r²SCAN", "program": "dft", "energy_above_hull_meV_per_atom": 94, "band_gap_eV": 3.0, "magnetic_order": "none"}, "notes_on_the_results": {"notes": ["With 2% less and more volume (steps of 0.02 in ln V), and the shape and atoms relaxed, the pressure changes by +2.77 and −2.52 GPa, which is a bulk modulus of 132 GPa. Each 1% of volume changes a by 0.33% and c by 0.34%.", "The r²SCAN gap changes by +64 meV when squeezed and by −62 meV when stretched, so dE/d ln V is −3.14 eV and dE/dP is 23.8 meV per GPa.", "The gap stays direct, so the least direct gap has nearly the same slope.", "The remaining notes are on the crystal's structure and ground state.", "Another structure of this formula, one built by analogy with a form of Cd₄OF₆, in space group P4_2/nmc, lies 53 meV per atom below the crystal."]}, "run_times": {"this_property": ["r²SCAN relaxation in a fixed cell, 5 runs (22 atoms, 189 k-points): from 8 s (2 steps) to 28 s (5 steps) on 16 vCPUs, summing to 81 s.", "r²SCAN single point with band energies, 3 runs (22 atoms, 80 k-points, bands at 24 k-points): 15 to 16 s each on 4 vCPUs (AMD EPYC), summing to 47 s.", "Together these used 25 vCPU-minutes."]}}